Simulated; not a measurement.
{"formula": "Rb2PO3", "space_group": "C2/m", "property": "spin–orbit splittings at the band edges", "method": {"name": "r²SCAN with spin–orbit coupling", "program": "dft", "known_error": "In our tests on 11 semiconductors with no atom heavier than tellurium, r²SCAN's split-off energies were typically 5% under the measured ones (in Carrier and Wei, arXiv:cond-mat/0403409), while its gaps are usually too narrow, and its spin splittings have had only one test against measurement (Sakano et al., arXiv:1205.3005)."}, "notes": ["The bands, and so the gap, were made self-consistent with spin–orbit coupling, with no atom moved.", "The crystal has an inversion, which with time reversal keeps every level twofold, so no band's spins are split.", "Coordinates of k are in the reciprocal axes of the conventional cell.", "The remaining notes are on the crystal's structure and ground state.", "The gap in r²SCAN is typically 20 to 30% too narrow, by our tests."], "values": {"r²SCAN_gap_without_the_coupling_eV": 4.57, "r²SCAN_gap_with_the_coupling_eV": 4.57, "valence_top_at": "near k = (0.31, 0.01, −0.58)", "conduction_bottom_at": "Γ", "valence_spin_splitting_meV": 0, "valence_spin_splitting_coefficient_α_eV_Å": 0, "conduction_spin_splitting_meV": 0, "conduction_spin_splitting_coefficient_α_eV_Å": 0}, "structure": {"cell": {"a": 6.657, "b": 10.347, "c": 7.488, "beta": 111.26}, "sites": [["Rb", "4g", 0, 0.16, 0], ["Rb", "4h", 0, 0.2955, 0.5], ["P", "4i", 0.4332, 0, 0.8411], ["O", "4i", 0.3707, 0, 0.2221], ["O", "8j", 0.2022, 0.3761, 0.223]], "relaxed_in": "r²SCAN", "starting_structure": "a calculated one, made by putting other elements into a structure from the Materials Project or the Crystallography Open Database and relaxing it with the learned potential PET-OMat"}, "ground_state": {"method": "r²SCAN", "program": "dft", "energy_above_hull_meV_per_atom": 39, "magnetic_order": "none"}, "notes_on_the_results": {"notes": ["Without the coupling, neither edge is a threefold level that lies clear of the other bands, so no split-off energy is given."]}, "run_times": {"this_property": ["r²SCAN+SOC single point with band energies (12 atoms, 45 k-points, with a search for the band edges over many further k-points): 22 s on 16 vCPUs (Intel Xeon)."]}}